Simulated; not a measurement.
{"material": "amorphous Si₀.₆Ta₀.₄O₁.₈₉N₀.₂₁ on GaN", "family": "amorphous insulators on GaN and silicon carbide", "design": {"channel": "GaN", "host": "Si", "guest": "Ta", "share": 0.4, "nitrogen": 0.1}, "what": "one periodic stack of amorphous Si₀.₆Ta₀.₄O₁.₈₉N₀.₂₁ and GaN(0001), with two interfaces", "formula": "Ga120Ta15H18N129O77Si22", "method": "Quenched from the melt with the learned potential PET-MAD, and partly relaxed in r²SCAN with the channel's inner planes held. The barriers use this stack's line-up, HSE06 edges for the channel, and dielectric-dependent PBE0 edges for the vibrating glass. The channel is two mirrored halves, whose backs are capped with hydrogen and face each other across a gap.", "check_against_measurements": {"summary": "Barriers for holes were compared with 18 photoemission values from three groups, mostly of simple oxides on GaN. A change of insulator within one group's values was 0.63 eV off, against 1.03 eV for predicting no change, but among the metal oxides alone it was hardly better than predicting no change. Barriers for electrons failed the same check (1.6 eV off, no better than no change), and oxynitrides, the interface's own dipole and the other properties are unchecked.", "properties": {"barrier for holes": {"bar": "missed, with an error in a change of 0.63 eV, where 0.5 was allowed and predicting no change gives 1.03", "least_change_taken_as_resolved": "0.65 eV"}}, "failed": {"barrier for electrons": "an error in a change of 1.63 eV, against a bar of 0.50 and 1.60 for predicting no change"}}, "known_limit": "Against 12 measured cases on GaN and SiC, ten of this method's conduction edges were within about 0.8 eV, as often high as low. MgO's was about 3 eV too low, and that of an oxide of Al and Ti 1.5 eV too high. So a change in the barrier for electrons between insulators was no better than predicting none.", "caveats": ["By our own rule, a cell is partly crystallised if its cations' strongest Bragg peak is over half a perfect crystal's. Glassy ones have 0.15 to 0.4 of it, and some lie between.", "The hybrid's gaps of these glasses can miss those of real films by about 2 eV either way. Silica's is 9.9 eV against a measured 8.9 (Afanas'ev and Stesmans, 2000), and MgO's barriers on GaN are 2.3 eV for holes and 0.1 for electrons, against a measured 1.2 and 2.8 (Supardan and colleagues, 2019)."], "against_photoemission": "This very pair wasn't compared. In the check's SiO₂ on GaN, the barrier for holes is within 0.1 eV of the median of 2 series of measurements (whose values span 1.2 eV). Nitrogen moves the valence edge, and this design may miss by another amount.", "quench_ps": 13.8, "partly_crystallised": false, "strongest_bragg_peak_of_the_cations": 0.314, "barriers_ev": {"electrons": 2.291, "holes": 0.848}, "r2scan_gap_at_one_k_point_ev": 1.305, "largest_force_left_ev_angstrom": 0.06, "structure_from_learned_potential": {"lattice_angstrom": [[9.567, 5.524, 0.0], [-9.567, 5.524, 0.0], [0.0, 0.0, 46.735]], "sites_fractional": [["Ga", 0.002, 0.5019, 0.6014], ["Ga", 0.1652, 0.8306, 0.6008], ["Ga", 0.995, 0.9923, 0.6013], ["Ga", 0.1682, 0.3364, 0.6018], ["Ga", 0.3289, 0.6658, 0.5938], ["Ga", 0.3443, 0.1718, 0.6022], ["Ga", 0.4952, 0.5068, 0.6009], ["Ga", 0.6681, 0.837, 0.6011], ["Ga", 0.4958, 0.9903, 0.6059], ["Ga", 0.6551, 0.3274, 0.5965], ["Ga", 0.8357, 0.6705, 0.5945], ["Ga", 0.832, 0.1702, 0.5986], ["N", 0.1608, 0.6663, 0.5846], ["N", 0.3351, 0.9999, 0.5891], ["N", 0.1681, 0.1635, 0.5902], ["N", 0.3303, 0.4973, 0.5846], ["N", 0.5027, 0.8356, 0.5858], ["N", 0.4982, 0.3427, 0.5855], ["N", 0.6668, 0.6685, 0.5871], ["N", 0.8338, 0.0031, 0.5867], ["N", 0.6562, 0.1611, 0.5873], ["N", 0.8277, 0.4962, 0.5877], ["N", 0.0022, 0.8331, 0.5848], ["N", 0.0026, 0.3366, 0.5869], ["Ga", 0.1649, 0.6669, 0.5438], ["Ga", 0.3346, 0.9999, 0.5463], ["Ga", 0.1672, 0.1663, 0.5463], ["Ga", 0.3327, 0.4984, 0.5438], ["Ga", 0.5017, 0.8357, 0.5446], ["Ga", 0.4987, 0.3346, 0.5441], ["Ga", 0.665, 0.6668, 0.5445], ["Ga", 0.8335, 0.0001, 0.545], ["Ga", 0.6642, 0.164, 0.545], ["Ga", 0.8335, 0.4989, 0.5442], ["Ga", 0.0021, 0.8348, 0.5436], ["Ga", 0.0015, 0.3345, 0.5451], ["N", 0.0, 0.5, 0.5311], ["N", 0.1667, 0.8333, 0.5311], ["N", 0.0, 0.0, 0.5311], ["N", 0.1667, 0.3333, 0.5311], ["N", 0.3333, 0.6667, 0.5311], ["N", 0.3333, 0.1667, 0.5311], ["N", 0.5, 0.5, 0.5311], ["N", 0.6667, 0.8333, 0.5311], ["N", 0.5, 0.0, 0.5311], ["N", 0.6667, 0.3333, 0.5311], ["N", 0.8333, 0.6667, 0.5311], ["N", 0.8333, 0.1667, 0.5311], ["Ga", 0.0, 0.5, 0.4892], ["Ga", 0.1667, 0.8333, 0.4892], ["Ga", 0.0, 0.0, 0.4892], ["Ga", 0.1667, 0.3333, 0.4892], ["Ga", 0.3333, 0.6667, 0.4892], ["Ga", 0.3333, 0.1667, 0.4892], ["Ga", 0.5, 0.5, 0.4892], ["Ga", 0.6667, 0.8333, 0.4892], ["Ga", 0.5, 0.0, 0.4892], ["Ga", 0.6667, 0.3333, 0.4892], ["Ga", 0.8333, 0.6667, 0.4892], ["Ga", 0.8333, 0.1667, 0.4892], ["N", 0.1667, 0.6667, 0.4755], ["N", 0.3333, 1.0, 0.4755], ["N", 0.1667, 0.1667, 0.4755], ["N", 0.3333, 0.5, 0.4755], ["N", 0.5, 0.8333, 0.4755], ["N", 0.5, 0.3333, 0.4755], ["N", 0.6667, 0.6667, 0.4755], ["N", 0.8333, 1.0, 0.4755], ["N", 0.6667, 0.1667, 0.4755], ["N", 0.8333, 0.5, 0.4755], ["N", 0.0, 0.8333, 0.4755], ["N", 1.0, 0.3333, 0.4755], ["Ga", 0.1667, 0.6667, 0.4336], ["Ga", 0.3333, 1.0, 0.4336], ["Ga", 0.1667, 0.1667, 0.4336], ["Ga", 0.3333, 0.5, 0.4336], ["Ga", 0.5, 0.8333, 0.4336], ["Ga", 0.5, 0.3333, 0.4336], ["Ga", 0.6667, 0.6667, 0.4336], ["Ga", 0.8333, 1.0, 0.4336], ["Ga", 0.6667, 0.1667, 0.4336], ["Ga", 0.8333, 0.5, 0.4336], ["Ga", 0.0, 0.8333, 0.4336], ["Ga", 1.0, 0.3333, 0.4336], ["N", 0.0, 0.5, 0.4199], ["N", 0.1667, 0.8333, 0.4199], ["N", 0.0, 0.0, 0.4199], ["N", 0.1667, 0.3333, 0.4199], ["N", 0.3333, 0.6667, 0.4199], ["N", 0.3333, 0.1667, 0.4199], ["N", 0.5, 0.5, 0.4199], ["N", 0.6667, 0.8333, 0.4199], ["N", 0.5, 0.0, 0.4199], ["N", 0.6667, 0.3333, 0.4199], ["N", 0.8333, 0.6667, 0.4199], ["N", 0.8333, 0.1667, 0.4199], ["Ga", 0.0, 0.5, 0.3781], ["Ga", 0.1667, 0.8333, 0.3781], ["Ga", 0.0, 0.0, 0.3781], ["Ga", 0.1667, 0.3333, 0.3781], ["Ga", 0.3333, 0.6667, 0.3781], ["Ga", 0.3333, 0.1667, 0.3781], ["Ga", 0.5, 0.5, 0.3781], ["Ga", 0.6667, 0.8333, 0.3781], ["Ga", 0.5, 0.0, 0.3781], ["Ga", 0.6667, 0.3333, 0.3781], ["Ga", 0.8333, 0.6667, 0.3781], ["Ga", 0.8333, 0.1667, 0.3781], ["N", 0.1667, 0.6667, 0.3644], ["N", 0.3333, 1.0, 0.3644], ["N", 0.1667, 0.1667, 0.3644], ["N", 0.3333, 0.5, 0.3644], ["N", 0.5, 0.8333, 0.3644], ["N", 0.5, 0.3333, 0.3644], ["N", 0.6667, 0.6667, 0.3644], ["N", 0.8333, 1.0, 0.3644], ["N", 0.6667, 0.1667, 0.3644], ["N", 0.8333, 0.5, 0.3644], ["N", 0.0, 0.8333, 0.3644], ["N", 1.0, 0.3333, 0.3644], ["H", 0.3333, 1.0, 0.3425], ["H", 0.1667, 0.1667, 0.3425], ["H", 0.3333, 0.5, 0.3425], ["H", 0.5, 0.8333, 0.3425], ["H", 0.6667, 0.6667, 0.3425], ["H", 0.6667, 0.1667, 0.3425], ["H", 0.8333, 0.5, 0.3425], ["H", 0.0, 0.8333, 0.3425], ["H", 1.0, 0.3333, 0.3425], ["Ga", 0.0013, 0.4999, 0.9991], ["Ga", 0.1705, 0.8436, 0.9978], ["Ga", 0.0018, 0.9991, 0.0011], ["Ga", 0.1613, 0.3285, 0.9985], ["Ga", 0.3347, 0.6655, 0.0009], ["Ga", 0.3372, 0.1733, 0.001], ["Ga", 0.4989, 0.4996, 0.0001], ["Ga", 0.6636, 0.8291, 0.0001], ["Ga", 0.5024, 0.9983, 0.9994], ["Ga", 0.6701, 0.3356, 0.0067], ["Ga", 0.8288, 0.6687, 0.9942], ["Ga", 0.8351, 0.1645, 0.0012], ["N", 0.1669, 0.6719, 0.0116], ["N", 0.3395, 0.005, 0.0134], ["N", 0.1651, 0.1656, 0.0147], ["N", 0.3273, 0.4922, 0.0141], ["N", 0.4995, 0.8338, 0.0151], ["N", 0.5043, 0.3365, 0.0148], ["N", 0.6674, 0.6651, 0.0135], ["N", 0.8334, 0.9965, 0.0141], ["N", 0.67, 0.1682, 0.0139], ["N", 0.8352, 0.5062, 0.0122], ["N", 0.9968, 0.8295, 0.012], ["N", 0.9979, 0.3326, 0.0142], ["Ga", 0.1673, 0.6682, 0.0545], ["Ga", 0.3342, 0.0001, 0.0551], ["Ga", 0.166, 0.167, 0.0558], ["Ga", 0.332, 0.4983, 0.0553], ["Ga", 0.5001, 0.8333, 0.0558], ["Ga", 0.4991, 0.334, 0.0566], ["Ga", 0.6676, 0.6667, 0.0549], ["Ga", 0.8333, 0.9987, 0.0557], ["Ga", 0.6669, 0.1651, 0.0563], ["Ga", 0.8357, 0.5037, 0.0553], ["Ga", 0.9991, 0.8321, 0.0544], ["Ga", 0.0005, 0.3334, 0.0555], ["N", 0.0, 0.5, 0.0693], ["N", 0.1667, 0.8333, 0.0693], ["N", 0.0, 0.0, 0.0693], ["N", 0.1667, 0.3333, 0.0693], ["N", 0.3333, 0.6667, 0.0693], ["N", 0.3333, 0.1667, 0.0693], ["N", 0.5, 0.5, 0.0693], ["N", 0.6667, 0.8333, 0.0693], ["N", 0.5, 0.0, 0.0693], ["N", 0.6667, 0.3333, 0.0693], ["N", 0.8333, 0.6667, 0.0693], ["N", 0.8333, 0.1667, 0.0693], ["Ga", 0.0, 0.5, 0.1111], ["Ga", 0.1667, 0.8333, 0.1111], ["Ga", 0.0, 0.0, 0.1111], ["Ga", 0.1667, 0.3333, 0.1111], ["Ga", 0.3333, 0.6667, 0.1111], ["Ga", 0.3333, 0.1667, 0.1111], ["Ga", 0.5, 0.5, 0.1111], ["Ga", 0.6667, 0.8333, 0.1111], ["Ga", 0.5, 0.0, 0.1111], ["Ga", 0.6667, 0.3333, 0.1111], ["Ga", 0.8333, 0.6667, 0.1111], ["Ga", 0.8333, 0.1667, 0.1111], ["N", 0.1667, 0.6667, 0.1248], ["N", 0.3333, 1.0, 0.1248], ["N", 0.1667, 0.1667, 0.1248], ["N", 0.3333, 0.5, 0.1248], ["N", 0.5, 0.8333, 0.1248], ["N", 0.5, 0.3333, 0.1248], ["N", 0.6667, 0.6667, 0.1248], ["N", 0.8333, 1.0, 0.1248], ["N", 0.6667, 0.1667, 0.1248], ["N", 0.8333, 0.5, 0.1248], ["N", 0.0, 0.8333, 0.1248], ["N", 1.0, 0.3333, 0.1248], ["Ga", 0.1667, 0.6667, 0.1667], ["Ga", 0.3333, 1.0, 0.1667], ["Ga", 0.1667, 0.1667, 0.1667], ["Ga", 0.3333, 0.5, 0.1667], ["Ga", 0.5, 0.8333, 0.1667], ["Ga", 0.5, 0.3333, 0.1667], ["Ga", 0.6667, 0.6667, 0.1667], ["Ga", 0.8333, 1.0, 0.1667], ["Ga", 0.6667, 0.1667, 0.1667], ["Ga", 0.8333, 0.5, 0.1667], ["Ga", 0.0, 0.8333, 0.1667], ["Ga", 1.0, 0.3333, 0.1667], ["N", 0.0, 0.5, 0.1804], ["N", 0.1667, 0.8333, 0.1804], ["N", 0.0, 0.0, 0.1804], ["N", 0.1667, 0.3333, 0.1804], ["N", 0.3333, 0.6667, 0.1804], ["N", 0.3333, 0.1667, 0.1804], ["N", 0.5, 0.5, 0.1804], ["N", 0.6667, 0.8333, 0.1804], ["N", 0.5, 0.0, 0.1804], ["N", 0.6667, 0.3333, 0.1804], ["N", 0.8333, 0.6667, 0.1804], ["N", 0.8333, 0.1667, 0.1804], ["Ga", 0.0, 0.5, 0.2223], ["Ga", 0.1667, 0.8333, 0.2223], ["Ga", 0.0, 0.0, 0.2223], ["Ga", 0.1667, 0.3333, 0.2223], ["Ga", 0.3333, 0.6667, 0.2223], ["Ga", 0.3333, 0.1667, 0.2223], ["Ga", 0.5, 0.5, 0.2223], ["Ga", 0.6667, 0.8333, 0.2223], ["Ga", 0.5, 0.0, 0.2223], ["Ga", 0.6667, 0.3333, 0.2223], ["Ga", 0.8333, 0.6667, 0.2223], ["Ga", 0.8333, 0.1667, 0.2223], ["N", 0.1667, 0.6667, 0.236], ["N", 0.3333, 1.0, 0.236], ["N", 0.1667, 0.1667, 0.236], ["N", 0.3333, 0.5, 0.236], ["N", 0.5, 0.8333, 0.236], ["N", 0.5, 0.3333, 0.236], ["N", 0.6667, 0.6667, 0.236], ["N", 0.8333, 1.0, 0.236], ["N", 0.6667, 0.1667, 0.236], ["N", 0.8333, 0.5, 0.236], ["N", 0.0, 0.8333, 0.236], ["N", 1.0, 0.3333, 0.236], ["H", 0.3333, 1.0, 0.2578], ["H", 0.1667, 0.1667, 0.2578], ["H", 0.3333, 0.5, 0.2578], ["H", 0.5, 0.8333, 0.2578], ["H", 0.6667, 0.6667, 0.2578], ["H", 0.6667, 0.1667, 0.2578], ["H", 0.8333, 0.5, 0.2578], ["H", 0.0, 0.8333, 0.2578], ["H", 1.0, 0.3333, 0.2578], ["O", 0.4628, 0.228, 0.6354], ["O", 0.6974, 0.1322, 0.6851], ["O", 0.9719, 0.0338, 0.8637], ["O", 0.4721, 0.7171, 0.8172], ["O", 0.0998, 0.2917, 0.9605], ["O", 0.7872, 0.7364, 0.7759], ["Si", 0.3308, 0.4346, 0.6601], ["O", 0.9053, 0.9447, 0.8131], ["O", 0.9201, 0.378, 0.908], ["O", 0.3238, 0.3605, 0.9145], ["Si", 0.5805, 0.8804, 0.825], ["O", 0.127, 0.3573, 0.8816], ["Ta", 0.0194, 0.7116, 0.8541], ["O", 0.3682, 0.1047, 0.8149], ["O", 0.4707, 0.644, 0.9155], ["Si", 0.8668, 0.7113, 0.7025], ["Si", 0.8167, 0.8906, 0.6589], ["O", 0.8198, 0.2055, 0.6355], ["Si", 0.5002, 0.6602, 0.9497], ["Ta", 0.8149, 0.9166, 0.7782], ["Ta", 0.9618, 0.3462, 0.8691], ["O", 0.3968, 0.7119, 0.7464], ["O", 0.5195, 0.3204, 0.8562], ["O", 0.5728, 0.4218, 0.8039], ["O", 0.8347, 0.5335, 0.7778], ["N", 0.4886, 0.9419, 0.6464], ["O", 0.7072, 0.887, 0.7393], ["O", 0.2332, 0.0239, 0.7459], ["O", 0.0489, 0.7966, 0.7775], ["Si", 0.9577, 0.3556, 0.7153], ["O", 0.5077, 0.3064, 0.9188], ["O", 0.1847, 0.9138, 0.9612], ["O", 0.319, 0.6668, 0.6325], ["O", 0.2183, 0.0761, 0.9139], ["O", 0.3481, 0.5604, 0.6824], ["O", 0.8036, 0.8319, 0.9035], ["Ta", 0.859, 0.6959, 0.9144], ["O", 0.9794, 0.0531, 0.7611], ["Si", 0.6601, 0.9719, 0.9476], ["Si", 0.4229, 0.3538, 0.9415], ["N", 0.3263, 0.2068, 0.9622], ["O", 0.1956, 0.2362, 0.7335], ["O", 0.9841, 0.5304, 0.8609], ["Si", 0.1183, 0.8589, 0.7461], ["O", 0.1931, 0.3556, 0.6406], ["Ta", 0.4673, 0.7416, 0.6566], ["O", 0.1348, 0.8131, 0.639], ["N", 0.6413, 0.818, 0.9599], ["O", 0.1099, 0.3256, 0.7782], ["Si", 0.426, 0.5802, 0.8367], ["Si", 0.0119, 0.5065, 0.9295], ["O", 0.1335, 0.17, 0.8163], ["Si", 0.3089, 0.1963, 0.7471], ["O", 0.4494, 0.8125, 0.6947], ["Ta", 0.5542, 0.8897, 0.7523], ["O", 0.2047, 0.7663, 0.841], ["O", 0.9929, 0.6377, 0.9236], ["Si", 0.9838, 0.1484, 0.9463], ["O", 0.7472, 0.3771, 0.8247], ["Si", 0.0614, 0.6732, 0.6581], ["O", 0.4551, 0.2828, 0.7296], ["N", 0.6571, 0.8205, 0.642], ["Si", 0.8926, 0.6882, 0.7908], ["Ta", 0.5059, 0.009, 0.6846], ["O", 0.1782, 0.6833, 0.6811], ["Si", 0.1428, 0.3258, 0.8121], ["Ta", 0.6878, 0.5015, 0.8487], ["Ta", 0.8049, 0.9897, 0.8854], ["O", 0.6786, 0.8994, 0.8519], ["Si", 0.0408, 0.0248, 0.8349], ["N", 0.8698, 0.67, 0.8269], ["O", 0.5557, 0.0169, 0.9619], ["O", 0.9879, 0.8172, 0.7243], ["O", 0.9337, 0.6582, 0.6783], ["O", 0.9431, 0.229, 0.7346], ["O", 0.3611, 0.6523, 0.9635], ["O", 0.6069, 0.336, 0.6849], ["N", 0.5004, 0.5065, 0.9598], ["O", 0.826, 0.1032, 0.9613], ["O", 0.4701, 0.5349, 0.6398], ["Si", 0.4527, 0.2482, 0.6699], ["O", 0.7397, 0.5761, 0.7199], ["O", 0.8715, 0.0472, 0.671], ["O", 0.9641, 0.3162, 0.6824], ["O", 0.5683, 0.5818, 0.8463], ["O", 0.0343, 0.0333, 0.9586], ["O", 0.3486, 0.5964, 0.8647], ["O", 0.6703, 0.9838, 0.9135], ["O", 0.3909, 0.0905, 0.6835], ["O", 0.9288, 0.9, 0.6355], ["O", 0.9518, 0.1207, 0.9135], ["O", 0.8164, 0.1655, 0.8684], ["Ta", 0.2889, 0.508, 0.9005], ["O", 0.1995, 0.7769, 0.7347], ["Si", 0.1972, 0.0535, 0.9481], ["O", 0.4852, 0.9515, 0.8309], ["Ta", 0.2568, 0.6648, 0.7152], ["N", 0.7566, 0.5557, 0.8857], ["O", 0.1087, 0.4893, 0.7242], ["O", 0.8294, 0.383, 0.7198], ["O", 0.3831, 0.043, 0.8769], ["O", 0.1222, 0.9359, 0.8374], ["Ta", 0.3281, 0.9632, 0.8409], ["Si", 0.0631, 0.2169, 0.752], ["Si", 0.8427, 0.1758, 0.6675], ["O", 0.8181, 0.6769, 0.955], ["O", 0.3565, 0.3176, 0.6756], ["O", 0.9959, 0.534, 0.6389], ["O", 0.176, 0.5588, 0.9201], ["N", 0.3169, 0.4286, 0.8195], ["N", 0.6513, 0.9369, 0.7905], ["Si", 0.7022, 0.3953, 0.7928], ["O", 0.2755, 0.2185, 0.8584], ["O", 0.0142, 0.804, 0.8865], ["O", 0.7987, 0.7916, 0.6861], ["O", 0.3378, 0.2533, 0.7791], ["Ta", 0.3846, 0.2884, 0.8193], ["Ta", 0.3705, 0.2017, 0.8893], ["Ta", 0.6582, 0.3814, 0.7251], ["O", 0.9719, 0.4572, 0.9619], ["O", 0.6477, 0.3018, 0.7638], ["O", 0.5275, 0.0138, 0.7305], ["O", 0.0314, 0.3457, 0.8296]]}, "structure_after_r2scan": {"lattice_angstrom": [[9.567, 5.524, 0.0], [-9.567, 5.524, 0.0], [0.0, 0.0, 46.735]], "sites_fractional": [["Ga", 1.0, 0.5016, 0.602], ["Ga", 0.1663, 0.8297, 0.6007], ["Ga", 0.9936, 0.9865, 0.6001], ["Ga", 0.1696, 0.3358, 0.6022], ["Ga", 0.3279, 0.6641, 0.5942], ["Ga", 0.345, 0.1715, 0.5997], ["Ga", 0.4974, 0.5074, 0.5996], ["Ga", 0.6665, 0.835, 0.6011], ["Ga", 0.4993, 0.9904, 0.6064], ["Ga", 0.6504, 0.3249, 0.6019], ["Ga", 0.84, 0.6812, 0.5991], ["Ga", 0.8322, 0.1708, 0.5987], ["N", 0.1607, 0.6653, 0.5846], ["N", 0.3375, 0.9998, 0.5894], ["N", 0.1665, 0.1611, 0.5901], ["N", 0.3299, 0.4964, 0.5845], ["N", 0.5018, 0.8343, 0.5859], ["N", 0.4977, 0.3416, 0.5852], ["N", 0.6687, 0.6698, 0.5868], ["N", 0.8342, 0.0023, 0.587], ["N", 0.6575, 0.163, 0.5877], ["N", 0.825, 0.4989, 0.5902], ["N", 0.0068, 0.8333, 0.5838], ["N", 0.004, 0.3372, 0.5872], ["Ga", 0.1646, 0.6665, 0.544], ["Ga", 0.3347, 0.9991, 0.5461], ["Ga", 0.1665, 0.1661, 0.5459], ["Ga", 0.3327, 0.4985, 0.5438], ["Ga", 0.5017, 0.8355, 0.5447], ["Ga", 0.5003, 0.3351, 0.5441], ["Ga", 0.6668, 0.6672, 0.5448], ["Ga", 0.8332, 0.0001, 0.545], ["Ga", 0.6639, 0.1653, 0.5457], ["Ga", 0.8319, 0.4994, 0.5461], ["Ga", 0.0014, 0.8333, 0.5435], ["Ga", 0.0017, 0.3349, 0.5454], ["N", 0.0, 0.5, 0.5311], ["N", 0.1667, 0.8333, 0.5311], ["N", 0.0, 0.0, 0.5311], ["N", 0.1667, 0.3333, 0.5311], ["N", 0.3333, 0.6667, 0.5311], ["N", 0.3333, 0.1667, 0.5311], ["N", 0.5, 0.5, 0.5311], ["N", 0.6667, 0.8333, 0.5311], ["N", 0.5, 0.0, 0.5311], ["N", 0.6667, 0.3333, 0.5311], ["N", 0.8333, 0.6667, 0.5311], ["N", 0.8333, 0.1667, 0.5311], ["Ga", 0.0, 0.5, 0.4892], ["Ga", 0.1667, 0.8333, 0.4892], ["Ga", 0.0, 0.0, 0.4892], ["Ga", 0.1667, 0.3333, 0.4892], ["Ga", 0.3333, 0.6667, 0.4892], ["Ga", 0.3333, 0.1667, 0.4892], ["Ga", 0.5, 0.5, 0.4892], ["Ga", 0.6667, 0.8333, 0.4892], ["Ga", 0.5, 0.0, 0.4892], ["Ga", 0.6667, 0.3333, 0.4892], ["Ga", 0.8333, 0.6667, 0.4892], ["Ga", 0.8333, 0.1667, 0.4892], ["N", 0.1667, 0.6667, 0.4755], ["N", 0.3333, 1.0, 0.4755], ["N", 0.1667, 0.1667, 0.4755], ["N", 0.3333, 0.5, 0.4755], ["N", 0.5, 0.8333, 0.4755], ["N", 0.5, 0.3333, 0.4755], ["N", 0.6667, 0.6667, 0.4755], ["N", 0.8333, 1.0, 0.4755], ["N", 0.6667, 0.1667, 0.4755], ["N", 0.8333, 0.5, 0.4755], ["N", 0.0, 0.8333, 0.4755], ["N", 1.0, 0.3333, 0.4755], ["Ga", 0.1667, 0.6667, 0.4336], ["Ga", 0.3333, 1.0, 0.4336], ["Ga", 0.1667, 0.1667, 0.4336], ["Ga", 0.3333, 0.5, 0.4336], ["Ga", 0.5, 0.8333, 0.4336], ["Ga", 0.5, 0.3333, 0.4336], ["Ga", 0.6667, 0.6667, 0.4336], ["Ga", 0.8333, 1.0, 0.4336], ["Ga", 0.6667, 0.1667, 0.4336], ["Ga", 0.8333, 0.5, 0.4336], ["Ga", 0.0, 0.8333, 0.4336], ["Ga", 1.0, 0.3333, 0.4336], ["N", 0.0, 0.5, 0.4199], ["N", 0.1667, 0.8333, 0.4199], ["N", 0.0, 0.0, 0.4199], ["N", 0.1667, 0.3333, 0.4199], ["N", 0.3333, 0.6667, 0.4199], ["N", 0.3333, 0.1667, 0.4199], ["N", 0.5, 0.5, 0.4199], ["N", 0.6667, 0.8333, 0.4199], ["N", 0.5, 0.0, 0.4199], ["N", 0.6667, 0.3333, 0.4199], ["N", 0.8333, 0.6667, 0.4199], ["N", 0.8333, 0.1667, 0.4199], ["Ga", 0.0, 0.5, 0.3781], ["Ga", 0.1667, 0.8333, 0.3781], ["Ga", 0.0, 0.0, 0.3781], ["Ga", 0.1667, 0.3333, 0.3781], ["Ga", 0.3333, 0.6667, 0.3781], ["Ga", 0.3333, 0.1667, 0.3781], ["Ga", 0.5, 0.5, 0.3781], ["Ga", 0.6667, 0.8333, 0.3781], ["Ga", 0.5, 0.0, 0.3781], ["Ga", 0.6667, 0.3333, 0.3781], ["Ga", 0.8333, 0.6667, 0.3781], ["Ga", 0.8333, 0.1667, 0.3781], ["N", 0.1667, 0.6667, 0.3644], ["N", 0.3333, 1.0, 0.3644], ["N", 0.1667, 0.1667, 0.3644], ["N", 0.3333, 0.5, 0.3644], ["N", 0.5, 0.8333, 0.3644], ["N", 0.5, 0.3333, 0.3644], ["N", 0.6667, 0.6667, 0.3644], ["N", 0.8333, 1.0, 0.3644], ["N", 0.6667, 0.1667, 0.3644], ["N", 0.8333, 0.5, 0.3644], ["N", 0.0, 0.8333, 0.3644], ["N", 1.0, 0.3333, 0.3644], ["H", 0.3333, 1.0, 0.3425], ["H", 0.1667, 0.1667, 0.3425], ["H", 0.3333, 0.5, 0.3425], ["H", 0.5, 0.8333, 0.3425], ["H", 0.6667, 0.6667, 0.3425], ["H", 0.6667, 0.1667, 0.3425], ["H", 0.8333, 0.5, 0.3425], ["H", 0.0, 0.8333, 0.3425], ["H", 1.0, 0.3333, 0.3425], ["Ga", 0.0014, 0.4995, 0.9986], ["Ga", 0.1713, 0.8439, 0.9978], ["Ga", 0.0029, 0.9999, 0.0009], ["Ga", 0.1619, 0.329, 0.9989], ["Ga", 0.3357, 0.6662, 0.0009], ["Ga", 0.3378, 0.1738, 0.0009], ["Ga", 0.4995, 0.5002, 0.9998], ["Ga", 0.6643, 0.8295, 0.9998], ["Ga", 0.5036, 0.9986, 0.9992], ["Ga", 0.6713, 0.3363, 0.0065], ["Ga", 0.8301, 0.6697, 0.9945], ["Ga", 0.836, 0.1653, 0.0009], ["N", 0.1671, 0.6718, 0.0114], ["N", 0.3406, 0.0056, 0.0132], ["N", 0.1659, 0.1659, 0.0147], ["N", 0.3283, 0.493, 0.0141], ["N", 0.5007, 0.8346, 0.0151], ["N", 0.505, 0.3371, 0.0147], ["N", 0.668, 0.6656, 0.0134], ["N", 0.8345, 0.9973, 0.0138], ["N", 0.6711, 0.1686, 0.0138], ["N", 0.8365, 0.507, 0.0122], ["N", 0.9981, 0.8308, 0.0121], ["N", 0.9984, 0.3329, 0.0142], ["Ga", 0.1671, 0.6681, 0.0543], ["Ga", 0.3344, 0.0003, 0.0549], ["Ga", 0.166, 0.1671, 0.0557], ["Ga", 0.332, 0.4984, 0.0553], ["Ga", 0.5002, 0.8334, 0.0558], ["Ga", 0.4992, 0.3341, 0.0564], ["Ga", 0.6676, 0.6668, 0.0548], ["Ga", 0.8334, 0.9988, 0.0555], ["Ga", 0.667, 0.1652, 0.0561], ["Ga", 0.8359, 0.5039, 0.0551], ["Ga", 0.9992, 0.8323, 0.0544], ["Ga", 0.0005, 0.3335, 0.0554], ["N", 0.0, 0.5, 0.0693], ["N", 0.1667, 0.8333, 0.0693], ["N", 0.0, 0.0, 0.0693], ["N", 0.1667, 0.3333, 0.0693], ["N", 0.3333, 0.6667, 0.0693], ["N", 0.3333, 0.1667, 0.0693], ["N", 0.5, 0.5, 0.0693], ["N", 0.6667, 0.8333, 0.0693], ["N", 0.5, 0.0, 0.0693], ["N", 0.6667, 0.3333, 0.0693], ["N", 0.8333, 0.6667, 0.0693], ["N", 0.8333, 0.1667, 0.0693], ["Ga", 0.0, 0.5, 0.1111], ["Ga", 0.1667, 0.8333, 0.1111], ["Ga", 0.0, 0.0, 0.1111], ["Ga", 0.1667, 0.3333, 0.1111], ["Ga", 0.3333, 0.6667, 0.1111], ["Ga", 0.3333, 0.1667, 0.1111], ["Ga", 0.5, 0.5, 0.1111], ["Ga", 0.6667, 0.8333, 0.1111], ["Ga", 0.5, 0.0, 0.1111], ["Ga", 0.6667, 0.3333, 0.1111], ["Ga", 0.8333, 0.6667, 0.1111], ["Ga", 0.8333, 0.1667, 0.1111], ["N", 0.1667, 0.6667, 0.1248], ["N", 0.3333, 1.0, 0.1248], ["N", 0.1667, 0.1667, 0.1248], ["N", 0.3333, 0.5, 0.1248], ["N", 0.5, 0.8333, 0.1248], ["N", 0.5, 0.3333, 0.1248], ["N", 0.6667, 0.6667, 0.1248], ["N", 0.8333, 1.0, 0.1248], ["N", 0.6667, 0.1667, 0.1248], ["N", 0.8333, 0.5, 0.1248], ["N", 0.0, 0.8333, 0.1248], ["N", 1.0, 0.3333, 0.1248], ["Ga", 0.1667, 0.6667, 0.1667], ["Ga", 0.3333, 1.0, 0.1667], ["Ga", 0.1667, 0.1667, 0.1667], ["Ga", 0.3333, 0.5, 0.1667], ["Ga", 0.5, 0.8333, 0.1667], ["Ga", 0.5, 0.3333, 0.1667], ["Ga", 0.6667, 0.6667, 0.1667], ["Ga", 0.8333, 1.0, 0.1667], ["Ga", 0.6667, 0.1667, 0.1667], ["Ga", 0.8333, 0.5, 0.1667], ["Ga", 0.0, 0.8333, 0.1667], ["Ga", 1.0, 0.3333, 0.1667], ["N", 0.0, 0.5, 0.1804], ["N", 0.1667, 0.8333, 0.1804], ["N", 0.0, 0.0, 0.1804], ["N", 0.1667, 0.3333, 0.1804], ["N", 0.3333, 0.6667, 0.1804], ["N", 0.3333, 0.1667, 0.1804], ["N", 0.5, 0.5, 0.1804], ["N", 0.6667, 0.8333, 0.1804], ["N", 0.5, 0.0, 0.1804], ["N", 0.6667, 0.3333, 0.1804], ["N", 0.8333, 0.6667, 0.1804], ["N", 0.8333, 0.1667, 0.1804], ["Ga", 0.0, 0.5, 0.2223], ["Ga", 0.1667, 0.8333, 0.2223], ["Ga", 0.0, 0.0, 0.2223], ["Ga", 0.1667, 0.3333, 0.2223], ["Ga", 0.3333, 0.6667, 0.2223], ["Ga", 0.3333, 0.1667, 0.2223], ["Ga", 0.5, 0.5, 0.2223], ["Ga", 0.6667, 0.8333, 0.2223], ["Ga", 0.5, 0.0, 0.2223], ["Ga", 0.6667, 0.3333, 0.2223], ["Ga", 0.8333, 0.6667, 0.2223], ["Ga", 0.8333, 0.1667, 0.2223], ["N", 0.1667, 0.6667, 0.236], ["N", 0.3333, 1.0, 0.236], ["N", 0.1667, 0.1667, 0.236], ["N", 0.3333, 0.5, 0.236], ["N", 0.5, 0.8333, 0.236], ["N", 0.5, 0.3333, 0.236], ["N", 0.6667, 0.6667, 0.236], ["N", 0.8333, 1.0, 0.236], ["N", 0.6667, 0.1667, 0.236], ["N", 0.8333, 0.5, 0.236], ["N", 0.0, 0.8333, 0.236], ["N", 1.0, 0.3333, 0.236], ["H", 0.3333, 1.0, 0.2578], ["H", 0.1667, 0.1667, 0.2578], ["H", 0.3333, 0.5, 0.2578], ["H", 0.5, 0.8333, 0.2578], ["H", 0.6667, 0.6667, 0.2578], ["H", 0.6667, 0.1667, 0.2578], ["H", 0.8333, 0.5, 0.2578], ["H", 0.0, 0.8333, 0.2578], ["H", 1.0, 0.3333, 0.2578], ["O", 0.5134, 0.2487, 0.6345], ["O", 0.7119, 0.108, 0.6856], ["O", 0.9772, 0.0355, 0.8637], ["O", 0.4808, 0.7167, 0.8171], ["O", 0.1002, 0.29, 0.961], ["O", 0.7886, 0.7325, 0.7757], ["Si", 0.3443, 0.4313, 0.6595], ["O", 0.9091, 0.9413, 0.8132], ["O", 0.9205, 0.3776, 0.9069], ["O", 0.3212, 0.36, 0.9145], ["Si", 0.5878, 0.8805, 0.8244], ["O", 0.1264, 0.3589, 0.8809], ["Ta", 0.0246, 0.7175, 0.854], ["O", 0.3727, 0.1068, 0.815], ["O", 0.4688, 0.6445, 0.9153], ["Si", 0.8753, 0.7087, 0.7028], ["Si", 0.815, 0.8732, 0.6571], ["O", 0.821, 0.2014, 0.6358], ["Si", 0.4991, 0.6609, 0.9493], ["Ta", 0.8236, 0.9154, 0.7779], ["Ta", 0.963, 0.3487, 0.8676], ["O", 0.4047, 0.7087, 0.7462], ["O", 0.5291, 0.3153, 0.8563], ["O", 0.5833, 0.4181, 0.804], ["O", 0.8382, 0.53, 0.7774], ["N", 0.4903, 0.9355, 0.6465], ["O", 0.7157, 0.8875, 0.7388], ["O", 0.244, 0.0215, 0.7465], ["O", 0.0513, 0.7951, 0.7776], ["Si", 0.9684, 0.3468, 0.7145], ["O", 0.5083, 0.3092, 0.9186], ["O", 0.1855, 0.9138, 0.9612], ["O", 0.3162, 0.6595, 0.6327], ["O", 0.2236, 0.0758, 0.9135], ["O", 0.3572, 0.5538, 0.682], ["O", 0.8079, 0.8347, 0.9034], ["Ta", 0.8638, 0.699, 0.9145], ["O", 0.9926, 0.0495, 0.7615], ["Si", 0.6618, 0.9729, 0.9472], ["Si", 0.4208, 0.3539, 0.9412], ["N", 0.3267, 0.2067, 0.962], ["O", 0.2085, 0.2332, 0.733], ["O", 0.9903, 0.5365, 0.8608], ["Si", 0.1239, 0.8582, 0.7465], ["O", 0.2047, 0.3452, 0.6407], ["Ta", 0.4658, 0.734, 0.6564], ["O", 0.1365, 0.8103, 0.6389], ["N", 0.6415, 0.8185, 0.9596], ["O", 0.1172, 0.3224, 0.7773], ["Si", 0.4292, 0.5783, 0.8364], ["Si", 0.0108, 0.5031, 0.9291], ["O", 0.1379, 0.1704, 0.8167], ["Si", 0.3217, 0.1952, 0.7475], ["O", 0.4543, 0.8073, 0.6947], ["Ta", 0.5625, 0.8878, 0.7521], ["O", 0.2096, 0.7679, 0.8409], ["O", 0.9938, 0.6362, 0.9242], ["Si", 0.9852, 0.1481, 0.9462], ["O", 0.7596, 0.3752, 0.8255], ["Si", 0.0708, 0.6718, 0.6586], ["O", 0.4703, 0.28, 0.7304], ["N", 0.6557, 0.8158, 0.642], ["Si", 0.8943, 0.6851, 0.7906], ["Ta", 0.517, 0.0056, 0.685], ["O", 0.1912, 0.6881, 0.6813], ["Si", 0.1482, 0.3257, 0.8115], ["Ta", 0.6946, 0.4998, 0.8491], ["Ta", 0.8095, 0.9927, 0.8852], ["O", 0.6842, 0.8997, 0.8517], ["Si", 0.0446, 0.025, 0.8348], ["N", 0.8726, 0.6681, 0.8266], ["O", 0.5579, 0.0181, 0.9618], ["O", 0.9965, 0.8193, 0.7241], ["O", 0.9432, 0.6554, 0.679], ["O", 0.9554, 0.2212, 0.7337], ["O", 0.3622, 0.6556, 0.9636], ["O", 0.6332, 0.3364, 0.6866], ["N", 0.4986, 0.5067, 0.9596], ["O", 0.8273, 0.1024, 0.9611], ["O", 0.4769, 0.536, 0.6385], ["Si", 0.4865, 0.2575, 0.6692], ["O", 0.7524, 0.5746, 0.7207], ["O", 0.8944, 0.0401, 0.6646], ["O", 0.9731, 0.3029, 0.6819], ["O", 0.5669, 0.5703, 0.8461], ["O", 0.0359, 0.0328, 0.9583], ["O", 0.352, 0.5966, 0.8641], ["O", 0.673, 0.9857, 0.9131], ["O", 0.4114, 0.0969, 0.6813], ["O", 0.9048, 0.8536, 0.6312], ["O", 0.9555, 0.1228, 0.9134], ["O", 0.8196, 0.1662, 0.8677], ["Ta", 0.2887, 0.507, 0.8999], ["O", 0.2019, 0.7711, 0.736], ["Si", 0.1991, 0.0533, 0.9477], ["O", 0.4921, 0.952, 0.8298], ["Ta", 0.263, 0.6641, 0.7162], ["N", 0.7617, 0.5585, 0.8859], ["O", 0.1183, 0.484, 0.7229], ["O", 0.8425, 0.3765, 0.7205], ["O", 0.3879, 0.0402, 0.8767], ["O", 0.1273, 0.9374, 0.8376], ["Ta", 0.3352, 0.9632, 0.8404], ["Si", 0.0756, 0.2122, 0.7516], ["Si", 0.854, 0.1633, 0.6663], ["O", 0.8204, 0.6786, 0.9552], ["O", 0.3854, 0.3222, 0.6737], ["O", 0.0073, 0.5309, 0.64], ["O", 0.176, 0.5543, 0.9207], ["N", 0.3218, 0.4283, 0.8187], ["N", 0.6605, 0.9369, 0.7901], ["Si", 0.7124, 0.3902, 0.7937], ["O", 0.285, 0.227, 0.8588], ["O", 0.0202, 0.8057, 0.8873], ["O", 0.8044, 0.7856, 0.6857], ["O", 0.3448, 0.254, 0.7793], ["Ta", 0.3943, 0.2913, 0.8197], ["Ta", 0.377, 0.2006, 0.8889], ["Ta", 0.6748, 0.3801, 0.7274], ["O", 0.9691, 0.452, 0.9616], ["O", 0.6606, 0.2921, 0.7653], ["O", 0.5323, 0.0108, 0.7301], ["O", 0.0357, 0.3467, 0.8284]]}, "definitions": "The barrier for holes is the channel's valence edge less the insulator's, and that for electrons is the insulator's conduction edge less the channel's. By our own rule, the glass's valence edge passes over one filled level for every 20 anions, which in oxides usually puts it 0.2 to 0.7 eV under the highest, and with nitrogen can put it further. Its conduction edge passes over up to as many empty levels that are spread over fewer than ten atoms.", "run_times": ["r²SCAN and HSE06 on the channel's crystal (4 atoms): 11 s on 16 vCPUs (Intel Xeon).", "melt, quench and vibrations of the glass with PET-MAD, 6 runs (108 atoms): 1,920 to 2,164 s each on 4 vCPUs (AMD EPYC).", "r²SCAN relaxation of the glass in the DFT code, 6 runs (108 atoms): 183 to 544 s each on 16 vCPUs (AMD EPYC, Intel Xeon).", "levels of the glass in the DFT code, once with HSE06 and twice with dielectric-dependent PBE0, 6 runs (108 atoms): 189 to 518 s each on 16 vCPUs (AMD EPYC, Intel Xeon).", "melt and quench of the insulator on the channel with PET-MAD, 10 runs (291 atoms): 767 to 2,018 s each on 16 vCPUs (AMD EPYC, Intel Xeon).", "r²SCAN relaxation of the stack in the DFT code, 10 runs (381 atoms): 426 to 1,284 s each on 16 vCPUs (AMD EPYC, Intel Xeon)."]}